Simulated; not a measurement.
{"formula": "Sr2IrO4", "space_group": "I4_1/acd", "property": "orbital make-up of the electronic states", "method": {"name": "r²SCAN, with Löwdin's projections of the states", "program": "our DFT code", "known_error": "In our tests on 61 crystals, our DFT code and VASP agreed within 0.05 eV on a centre and 1 point on a share nine times in ten, but another choice of orbitals often changes a share by 10 to 60% of itself, and typically moves a centre by 0.1 eV, or by 0.3 for an early metal's d and 0.7 for a metal's p."}, "notes": ["Our DFT code projects the states on free atoms' orbitals, made orthogonal by Löwdin's method, and our own script averages over energy, so counts and shares are approximate.", "A shell's centre is the mean energy of the middle 80% of its filled states, over all its element's atoms, and its marks are the means around their 10% and 90% points. Its count includes its share of the bonds, so a formally empty shell has one too.", "What a shell has below the lowest energy that is counted, as in the 2s bands of N, O and F, is left out, so its count can be short.", "Energies are from the Fermi level, and states are counted down to −12 eV. A shell may have gaps between its marks, so its centre is a mean and needn't be a level. Weight in a distant band can pull a mark far out, and the centre too.", "Densities of states are of both spins, and are converged to about 5%, except beside narrow peaks and in dips. Those at the Fermi level are averaged over about 0.1 eV, so beside a steep edge they take in its tail.", "The rest of the states lies in shells that aren't named, such as most elements' outer s, or in no orbital, as between the atoms. Most metals' empty p shells aren't projected on, so their neighbours' counts and shares take in part of that weight.", "The empty d shell of Sr is projected on for the shares, and not for the counts.", "The d shell of Sr is wide enough to take in part of the neighbours' states, so its weight at the Fermi level can be too high.", "These states are calculated without spin–orbit coupling, which would split Ir 5d.", "The remaining notes are on the crystal's structure and ground state.", "Without a U, r²SCAN can turn an insulating oxide or halide with moments into a metal.", "The magnetic orders were compared without spin–orbit coupling, which is strong on Ir, and can change which is lowest.", "r²SCAN can give a metal moments that are too large, or that the real one lacks, and can choose the wrong order."], "caution": "The crystal's structure or ground state is in some doubt; see the notes after the results.", "values": {"filled_shells": {"Ir 5d": {"electrons_per_atom": 6.7, "centre_eV": -3.7, "lower_mark_eV": -7.2, "upper_mark_eV": -0.3}, "O 2p": {"electrons_per_atom": 5.1, "centre_eV": -3.87, "lower_mark_eV": -6.7, "upper_mark_eV": -1.6}}, "states_at_the_fermi_level_per_eV_per_atom": 0.34, "mean_states_per_eV_per_atom_in_ranges_from_the_fermi_level": {"−1.5 to 0 eV": 0.46, "−0.3 to 0 eV": 0.47, "0 to 0.3 eV": 0.21, "0 to 1.5 eV": 0.094}, "shares_at_the_fermi_level_percent": {"Ir 5d": 61, "O 2p": 32, "Sr 4d": 3, "the rest": 3}, "states_at_the_fermi_level_per_eV_per_atom_of_its_element": {"Sr 4d": 0.039, "Ir 5d": 1.43, "O 2p": 0.19}}, "structure": {"origin_choice": 2, "cell": {"a": 5.477, "c": 25.912}, "sites": [["Sr", "16d", 0, 0.25, 0.0504], ["Ir", "8a", 0, 0.25, 0.375], ["O", "16d", 0, 0.25, 0.2953], ["O", "16f", 0.1954, 0.4454, 0.125]], "relaxed_in": "r²SCAN", "starting_structure": "a measured one from the Crystallography Open Database"}, "ground_state": {"method": "r²SCAN", "program": "our DFT code", "energy_above_hull_meV_per_atom": 7, "magnetic_order": "ferromagnetic", "kind_of_order_is_decided_in_this_method": false}, "notes_on_the_results": {"notes": ["Within 1.5 eV of the Fermi level the density of states, per eV and atom and averaged over about 0.1 eV, is highest (0.76) at −0.65 eV. It stays above half of that from −0.83 to −0.08 eV. Unaveraged, it is under 0.002, as in a gap or a very light band, from about +0.77 to +1.52 eV.", "The remaining notes are on the crystal's structure and ground state.", "The magnetic order is undecided, since the lowest states are too close to rank with confidence.", "The Ir ions lie on a symmetry axis and, by a rough count from the net moment, may have their d level partly filled. Uniform strains that split it led to no clearly lower state, but no run started from a Jahn–Teller distortion that alternates from ion to ion. So r²SCAN could have missed a gap that needs such a distortion, or an order of the orbitals or charges.", "The ground state's Fermi level lies about 0.7 eV below a gap of about 0.8 eV, with 4 holes between them for every 28 atoms.", "Spin–orbit coupling takes the ground state's density of states at the Fermi level from 0.34 to 0.26 per eV per atom.", "Spin–orbit coupling takes the ground state's largest spin moment from 0.44 to 0.09 μB."]}, "run_times": {"this_property": ["Our DFT code, r²SCAN single point with density of states, 2 runs (28 atoms, 7×7×7 k-mesh, 12×12×12 k-mesh for the density of states, spin-polarised): 2.4 to 3.1 min each on 16 vCPUs (AMD EPYC).", "Of these, the runs added for the analysis of the shells used 39 vCPU-minutes.", "Of these, the runs added for the analysis of the Fermi level used 50 vCPU-minutes."]}}